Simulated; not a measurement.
{"material": "amorphous SiO₂/largely crystalline HfO₂ with an oxide layer of 75% Gd and 25% Li", "family": "dipole layers between amorphous silica and largely crystalline hafnia", "design": {"dopant": "Gd", "codopant": "Li", "share": 25}, "added_cations_1e14_per_cm2": {"Gd": 5.44, "Li": 1.81}, "method": "Learned potentials made this structure. NEP89 quenched the two films, and PET-MAD relaxed them, and then, with every mass set to 25 u, melted the middle of the stack at 5000 K, held it at 3200 K for 4.5 ps, cooled it to 1400 K in 9 ps and then to 100 K, and relaxed it. r²SCAN in VASP at 420 eV (PAW, Γ point, dipole correction) then relaxed it for up to 12 steps, towards 0.12 eV/Å. Atoms tagged 0 stayed where the potentials put them, and those tagged 2 moved as one body. A threshold shift is the vacuum step of a blank, which is the same stack with a layer of HfO₂, less this stack's. The learned potential is poor for open 4f shells, so it melted Y in place of Gd, and only the DFT relaxation tells the two apart. There Gd is trivalent, with its 4f electrons held in the core, so their levels are left out of the gap. Our DFT code has no PAW file of Eu, Gd or Yb with 4f in the core, so VASP calculated these cells. The undoped ones are our DFT code's.", "check_against_measurements": "This method missed its check: for six elements, differences between mean shifts were 0.32 V off, where 0.25 was allowed and predicting no change gives 0.44. That supports a large change's direction, and not its size. The other quantities are unchecked. Measured with Gd alone, in other stacks: about −0.35 V from a cap of unknown dose, though +0.11 V without the gate's silicon overlayer (Caraveo-Frescas et al., Applied Physics Letters, 2012). No measured shift was compared for Li.", "limits": "There is no silicon channel, gate metal or fixed charge, and the layer was put at the interface by hand. The potentials have no explicit long-range electrostatics. PET-MAD's energies favour large dipoles more than r²SCAN's do, so it probably exaggerates differences between layers. The slab's free faces can set its gap. The melt's height is fixed by an assumed volume for each oxide, which the added thickness mostly repeats.", "note": "This is one small glass. Its step scatters from glass to glass by 0.6 to 1.2 V, depending on the layer, so only the mean of many is a prediction. A state's shares are of its weight inside VASP's PAW spheres, and another division would give other shares.", "zero_of_the_shifts": "The blank only adds HfO₂ to HfO₂, which should shift nothing, yet its vacuum step lies 0.26 ± 0.05 V from that of the stack with no layer, for an unknown cause. So the zero of these shifts is unsure by about that much, and those from the blank were mostly more negative than the measured ones.", "threshold_shift_of_all_cells_V": {"mean": -0.629, "standard_error": 0.085, "cells": 126, "mean_from_the_stack_with_no_layer": -0.366}, "r2SCAN": {"vacuum_step_hafnia_less_silica_eV": -1.277, "slab_gap_eV": 3.602, "highest_filled_state_shares": {"O": 0.92, "Si": 0.0, "Hf": 0.07, "Gd": 0.01, "Li": 0.0}, "lowest_empty_state_shares": {"O": 0.17, "Si": 0.0, "Hf": 0.83, "Gd": 0.0, "Li": 0.0}, "threshold_shift_V": -0.398, "largest_force_left_eV_per_angstrom": 0.226, "dopants": {"Gd": {"effective_coordination_number": 5.43, "oxygen_bond_angstrom": 2.294, "share_of_its_oxygens_on_Si": 0.35, "share_of_its_oxygens_on_Hf": 0.73}, "Li": {"effective_coordination_number": 3.62, "oxygen_bond_angstrom": 1.99, "share_of_its_oxygens_on_Si": 0.5, "share_of_its_oxygens_on_Hf": 0.75}}, "Si_O_Si_bridges": 43, "oxygens_on_one_Si": 10, "O_O_bonds": 0}, "structure_from_the_learned_potentials": {"cell_angstrom": [10.5, 10.5, 29.0], "elements": "O O O Si O O O Si Si Si O O O O Si O O O O O O O O O O Si Si O O O Si Si O Si O O Si O O O Si Si Si O Si O O Si O O O O O O O O Si O Si O O Si Si O Si O Si Si O Si O O O Hf O O Hf O O Hf O O O Hf O O Hf Hf Hf O O Hf Hf O O O Hf Hf O O O O O O O Hf O Hf Hf Hf O O O O O O O Hf O O Hf O O Hf O Hf O O O Hf Hf O Hf O O O O O O O O Hf Hf O O Gd O Gd O Gd O O Li Gd O O O Gd Gd O O Li", "tags": "100111011010110110000010100110101110001000001010011100100010110000110111221221111112122221112211212222122111121212221111221121111111212112222121111111111111111111", "positions_angstrom": [[7.686, 1.194, 11.252], [8.244, 7.063, 5.202], [1.873, 1.411, 7.022], [2.185, 3.735, 14.033], [0.192, 5.983, 12.072], [2.224, 6.217, 10.228], [1.326, 9.439, 7.291], [7.305, 5.031, 11.395], [0.202, 3.149, 9.334], [7.905, 9.722, 8.498], [3.51, 4.308, 13.282], [9.821, 8.393, 6.481], [8.52, 9.279, 12.274], [1.579, 2.576, 13.026], [4.308, 3.884, 6.411], [1.021, 8.289, 11.409], [3.844, 3.9, 10.649], [9.495, 9.501, 8.828], [7.973, 9.884, 5.287], [5.726, 4.216, 5.688], [7.394, 2.097, 5.555], [3.8, 10.243, 7.516], [9.653, 1.537, 12.94], [7.485, 3.846, 7.604], [7.389, 5.277, 9.767], [7.238, 3.66, 5.991], [0.405, 1.994, 6.771], [1.165, 0.374, 11.661], [5.835, 4.68, 11.959], [1.698, 5.361, 7.758], [3.302, 8.132, 13.516], [2.68, 9.256, 8.139], [1.798, 3.41, 9.144], [2.01, 9.58, 11.268], [8.25, 3.742, 12.088], [7.784, 0.582, 7.617], [1.443, 4.853, 6.227], [3.001, 4.612, 5.717], [2.478, 3.088, 15.502], [8.394, 4.509, 5.213], [8.338, 4.94, 8.462], [3.43, 1.327, 7.411], [1.965, 6.646, 8.697], [0.536, 7.417, 8.754], [7.399, 10.062, 11.404], [4.382, 4.26, 8.015], [9.662, 4.373, 9.278], [0.031, 8.687, 7.883], [7.431, 8.528, 7.459], [2.498, 9.647, 9.726], [3.178, 9.434, 12.412], [6.05, 9.639, 12.148], [0.649, 3.451, 6.134], [0.347, 5.81, 5.424], [7.13, 9.61, 9.861], [4.195, 2.248, 6.324], [9.213, 5.822, 5.739], [9.158, 5.789, 7.366], [4.508, 3.715, 12.12], [9.852, 1.128, 5.891], [2.353, 8.477, 14.773], [0.553, 1.768, 12.111], [8.248, 0.815, 6.063], [3.086, 7.684, 8.078], [8.273, 8.459, 6.044], [10.147, 2.132, 8.166], [1.533, 6.721, 11.635], [3.447, 3.45, 9.186], [3.798, 1.894, 8.883], [8.116, 2.114, 12.52], [0.484, 10.016, 16.476], [2.732, 6.846, 12.702], [9.197, 1.077, 21.522], [5.274, 9.914, 22.222], [5.772, 3.726, 16.806], [4.0, 2.771, 23.42], [5.473, 6.234, 21.91], [1.948, 6.464, 20.141], [9.502, 7.958, 21.108], [2.473, 4.242, 19.746], [5.745, 8.745, 19.842], [9.97, 5.714, 19.824], [8.932, 3.799, 17.828], [2.893, 7.797, 23.166], [10.207, 6.007, 16.678], [1.105, 4.447, 21.727], [5.367, 2.701, 21.88], [7.827, 1.034, 23.058], [0.436, 6.444, 21.71], [7.603, 9.073, 17.528], [3.594, 2.696, 19.065], [2.372, 0.942, 19.614], [2.653, 4.45, 23.029], [3.454, 9.752, 23.615], [8.957, 3.82, 21.248], [7.285, 6.729, 20.902], [0.035, 2.645, 21.987], [5.828, 9.544, 16.602], [6.072, 8.183, 22.711], [6.922, 6.022, 23.407], [3.859, 4.354, 21.384], [6.388, 4.42, 21.503], [8.735, 1.069, 16.931], [8.787, 9.556, 23.02], [1.199, 8.392, 22.257], [0.657, 6.567, 18.364], [7.131, 2.849, 19.342], [2.426, 9.434, 16.509], [7.595, 8.197, 19.43], [8.048, 7.656, 22.581], [7.266, 1.671, 13.794], [9.196, 2.704, 23.539], [2.549, 0.693, 17.681], [1.522, 2.78, 23.592], [1.624, 6.206, 23.471], [1.177, 0.788, 22.051], [4.828, 8.034, 13.912], [9.681, 10.059, 17.997], [4.084, 0.086, 15.628], [4.441, 5.992, 19.142], [10.284, 9.884, 21.458], [3.927, 7.824, 21.508], [3.047, 9.672, 19.997], [7.281, 2.503, 17.42], [6.211, 0.091, 23.797], [8.549, 7.271, 16.414], [9.649, 8.007, 18.194], [4.333, 8.419, 17.396], [8.522, 9.923, 19.83], [3.655, 7.92, 19.353], [8.262, 4.673, 19.472], [1.229, 2.635, 20.148], [7.959, 4.348, 22.905], [1.995, 8.005, 17.957], [6.49, 0.973, 21.493], [7.445, 6.247, 18.296], [9.311, 3.499, 14.798], [6.721, 2.787, 23.388], [9.352, 6.08, 22.917], [3.877, 0.975, 21.544], [4.078, 6.062, 23.429], [9.506, 5.017, 13.566], [2.752, 1.171, 23.19], [0.478, 10.493, 19.528], [5.933, 0.961, 17.376], [4.009, 2.122, 16.871], [8.416, 6.155, 14.676], [7.027, 7.915, 13.692], [6.692, 9.933, 14.859], [5.502, 5.899, 17.265], [7.952, 6.282, 12.154], [6.492, 7.368, 15.976], [7.771, 1.146, 20.116], [0.227, 3.901, 16.375], [0.054, 2.554, 10.815], [4.784, 2.201, 12.488], [1.661, 4.753, 18.011], [8.804, 0.241, 14.791], [5.093, 0.386, 13.549], [8.943, 8.64, 15.09], [1.0, 4.81, 14.337], [9.526, 7.773, 11.678]]}, "structure_after_r2SCAN": {"cell_angstrom": [10.5, 10.5, 29.0], "elements": "O O O Si O O O Si Si Si O O O O Si O O O O O O O O O O Si Si O O O Si Si O Si O O Si O O O Si Si Si O Si O O Si O O O O O O O O Si O Si O O Si Si O Si O Si Si O Si O O O Hf O O Hf O O Hf O O O Hf O O Hf Hf Hf O O Hf Hf O O O Hf Hf O O O O O O O Hf O Hf Hf Hf O O O O O O O Hf O O Hf O O Hf O Hf O O O Hf Hf O Hf O O O O O O O O Hf Hf O O Gd O Gd O Gd O O Li Gd O O O Gd Gd O O Li", "tags": "100111011010110110000010100110101110001000001010011100100010110000110111221221111112122221112211212222122111121212221111221121111111212112222121111111111111111111", "positions_angstrom": [[7.82, 1.273, 11.161], [8.244, 7.063, 5.202], [1.873, 1.411, 7.022], [2.229, 3.822, 13.969], [0.18, 6.046, 12.047], [2.232, 6.267, 10.248], [1.326, 9.439, 7.291], [7.318, 5.156, 11.363], [0.217, 3.163, 9.315], [7.905, 9.722, 8.498], [3.493, 4.467, 13.182], [9.821, 8.393, 6.481], [8.582, 9.303, 12.092], [1.71, 2.56, 13.041], [4.308, 3.884, 6.411], [1.023, 8.347, 11.382], [3.813, 4.004, 10.59], [9.495, 9.501, 8.828], [7.973, 9.884, 5.287], [5.726, 4.216, 5.688], [7.394, 2.097, 5.555], [3.8, 10.243, 7.516], [9.697, 1.778, 12.954], [7.485, 3.846, 7.604], [7.422, 5.404, 9.739], [7.238, 3.66, 5.991], [0.405, 1.994, 6.771], [1.144, 0.416, 11.658], [5.827, 4.86, 11.881], [1.698, 5.361, 7.758], [3.4, 8.241, 13.501], [2.68, 9.256, 8.139], [1.804, 3.409, 9.08], [2.012, 9.633, 11.258], [8.265, 3.863, 11.988], [7.784, 0.582, 7.617], [1.443, 4.853, 6.227], [3.001, 4.612, 5.717], [2.616, 3.326, 15.462], [8.394, 4.509, 5.213], [8.338, 4.94, 8.462], [3.43, 1.327, 7.411], [1.965, 6.646, 8.697], [0.536, 7.417, 8.754], [7.454, 10.155, 11.334], [4.382, 4.26, 8.015], [9.652, 4.363, 9.271], [0.031, 8.687, 7.883], [7.431, 8.528, 7.459], [2.485, 9.694, 9.71], [3.214, 9.498, 12.362], [6.128, 9.837, 12.16], [0.649, 3.451, 6.134], [0.347, 5.81, 5.424], [7.077, 9.68, 9.827], [4.195, 2.248, 6.324], [9.213, 5.822, 5.739], [9.158, 5.789, 7.366], [4.516, 3.893, 12.038], [9.852, 1.128, 5.891], [2.628, 8.746, 14.832], [0.619, 1.842, 12.116], [8.248, 0.815, 6.063], [3.086, 7.684, 8.078], [8.273, 8.459, 6.044], [10.147, 2.132, 8.166], [1.535, 6.792, 11.65], [3.444, 3.456, 9.162], [3.798, 1.894, 8.883], [8.16, 2.254, 12.402], [0.834, 10.55, 16.424], [2.66, 6.97, 12.792], [9.44, 1.558, 21.43], [5.517, 10.395, 22.131], [6.016, 4.276, 16.799], [4.243, 3.252, 23.329], [5.716, 6.716, 21.818], [2.228, 6.891, 20.043], [9.738, 8.446, 21.006], [2.628, 4.617, 19.728], [6.396, 9.564, 20.222], [10.238, 6.21, 19.757], [9.158, 4.386, 17.859], [3.136, 8.278, 23.075], [10.499, 6.411, 16.6], [1.348, 4.928, 21.636], [5.61, 3.182, 21.788], [8.07, 1.516, 22.967], [0.678, 6.924, 21.618], [7.87, 9.596, 17.544], [3.826, 3.161, 19.048], [2.708, 1.351, 19.599], [2.896, 4.931, 22.938], [3.697, 10.233, 23.524], [9.219, 4.319, 21.171], [7.599, 7.15, 20.812], [0.278, 3.126, 21.895], [6.097, 9.978, 16.619], [6.315, 8.664, 22.62], [7.165, 6.503, 23.316], [4.102, 4.835, 21.293], [6.63, 4.901, 21.411], [9.118, 1.632, 17.032], [9.03, 10.036, 22.929], [1.442, 8.873, 22.166], [0.901, 6.986, 18.265], [7.343, 3.386, 19.244], [2.671, 9.859, 16.481], [7.953, 8.724, 19.438], [8.291, 8.137, 22.49], [7.264, 1.914, 13.666], [9.439, 3.185, 23.448], [2.907, 1.098, 17.682], [1.765, 3.261, 23.501], [1.866, 6.687, 23.379], [1.42, 1.269, 21.96], [4.942, 8.009, 13.778], [10.04, 10.538, 17.966], [4.335, 0.388, 15.668], [5.083, 6.709, 19.454], [10.527, 10.366, 21.367], [4.17, 8.305, 21.417], [3.57, 10.143, 19.848], [7.596, 3.113, 17.321], [6.454, 0.572, 23.706], [8.856, 7.724, 16.371], [9.994, 8.488, 18.069], [4.76, 8.736, 17.519], [8.98, 10.43, 19.739], [3.802, 8.291, 19.35], [8.434, 5.23, 19.504], [1.434, 3.044, 20.065], [8.202, 4.829, 22.814], [2.29, 8.394, 17.877], [6.733, 1.454, 21.402], [7.777, 6.807, 18.232], [9.125, 3.836, 15.001], [6.964, 3.268, 23.297], [9.595, 6.561, 22.826], [4.12, 1.456, 21.453], [4.321, 6.544, 23.337], [9.459, 5.206, 13.571], [2.995, 1.652, 23.099], [0.894, 10.857, 19.475], [6.315, 1.494, 17.135], [4.298, 2.592, 16.848], [8.731, 6.611, 14.628], [7.152, 8.173, 13.667], [6.842, 10.222, 14.826], [5.768, 6.478, 17.316], [7.985, 6.345, 12.201], [6.805, 7.838, 15.946], [7.975, 1.575, 19.987], [0.381, 4.227, 16.408], [0.141, 2.633, 10.821], [4.854, 2.396, 12.392], [1.941, 5.173, 17.959], [8.88, 0.752, 14.932], [5.172, 0.634, 13.531], [9.254, 9.162, 15.16], [0.94, 4.792, 14.214], [9.56, 7.793, 11.588]]}, "run_times": ["melt and quench of 2 cells with the learned potential PET-MAD, 64 runs (162 atoms): 2,185 to 7,418 s each on 4 vCPUs (AMD EPYC, Intel Xeon).", "r²SCAN relaxation in VASP, 126 runs (162 atoms): 1,263 to 5,955 s each on 16 vCPUs (AMD EPYC, Intel Xeon).", "HSE06 single point in VASP, 4 runs (162 atoms): 1,555 to 2,656 s each on 16 vCPUs (AMD EPYC)."]}